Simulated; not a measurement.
{"formula": "NaMg4Bi3", "space_group": "R-3m", "property": "electric field gradients and quadrupole couplings", "method": {"name": "r²SCAN+rVV10", "program": "dft", "known_error": "In our tests on 74 crystals, 83 quadrupole couplings of various elements lay typically 10% from the measured ones, and within 25% four times in five, though small ones can be far off."}, "notes": ["The gradients are for atoms at rest. Vzz is the tensor's principal value of largest size. A coupling is the size of eQVzz/h, for the isotope's tabulated quadrupole moment Q (Stone, IAEA, INDC(NDS)-0833, 2021, and for Bi arXiv:2503.19488). A site's number counts its element's sites in the structure's order. The gradients are calculated with harder PAW data than usual, which can change the gradients at elements other than Bi by about a tenth.", "Spin–orbit coupling is left out, which can move the gradients at and beside Bi. In our tests it moved some heavy elements' by next to nothing, and Bi's in Bi₂Se₃ by over half.", "The remaining notes are on the crystal's structure and ground state.", "Without spin–orbit coupling, the gap in r²SCAN+rVV10 of a compound of Pb, Bi or Po can be far wider than the real one, as it is in PbTe and Bi₂Te₃.", "With spin–orbit coupling a gap in r²SCAN+rVV10 is usually too narrow, so it needn't be nearer the real one than the gap without."], "structure": {"cell": {"a": 4.786, "c": 35.585}, "sites": [["Na", "3a", 0, 0, 0], ["Mg", "6c", 0, 0, 0.2011], ["Mg", "6c", 0, 0, 0.4081], ["Bi", "3b", 0, 0, 0.5], ["Bi", "6c", 0, 0, 0.2804]], "relaxed_in": "r²SCAN+rVV10", "starting_structure": "a guess, made by putting other elements into another crystal's structure, and relaxing or resizing it with learned potentials"}, "values": {"sites": {"Na": {"Vzz_1e21_V_per_m2": -0.042, "asymmetry": 0.0, "isotope": "23Na", "quadrupole_coupling_size_MHz": 0.106, "highest_NQR_line_MHz": 0.053}, "Mg1": {"Vzz_1e21_V_per_m2": -1.42, "asymmetry": 0.0, "isotope": "25Mg", "quadrupole_coupling_size_MHz": 6.83, "highest_NQR_line_MHz": 2.05}, "Mg2": {"Vzz_1e21_V_per_m2": 2.04, "asymmetry": 0.0, "isotope": "25Mg", "quadrupole_coupling_size_MHz": 9.81, "highest_NQR_line_MHz": 2.94}, "Bi1": {"Vzz_1e21_V_per_m2": -5.27, "asymmetry": 0.0, "Vzz_axis": "along c (towards a neighbouring Mg)", "isotope": "209Bi", "quadrupole_coupling_size_MHz": 53.7, "highest_NQR_line_MHz": 8.95}, "Bi2": {"Vzz_1e21_V_per_m2": 19.8, "asymmetry": 0.0, "Vzz_axis": "along c (towards a neighbouring Mg)", "isotope": "209Bi", "quadrupole_coupling_size_MHz": 202, "highest_NQR_line_MHz": 33.6}}}, "ground_state": {"method": "r²SCAN+rVV10", "program": "dft", "energy_above_hull_meV_per_atom": 0, "magnetic_order": "none"}, "notes_on_the_results": {"notes": ["By Löwdin's projections, Bi1's p orbital along the axis of Vzz holds 1.68 electrons, and the two across it 1.65 each on average; Bi2's p orbital along the axis of Vzz holds 1.53 electrons, and the two across it 1.63 each on average. These counts move charge from anions to cations, so they compare only between sites with like neighbours, and to about 0.03 electron. In our tests an imbalance of under 0.2 electron followed the gradient poorly."]}, "run_times": {"this_property": ["r²SCAN+rVV10 single point with electric field gradients (8 atoms, 200 k-points, 800 eV cutoff): 91 s on 4 vCPUs (Intel Xeon).", "r²SCAN+rVV10 single point (8 atoms, 200 k-points): 37 s on 4 vCPUs (Intel Xeon).", "Together these used 8.5 vCPU-minutes."]}}